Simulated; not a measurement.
{"formula": "Pd2HfAl", "space_group": "Fm-3m", "property": "sound speeds, the Debye temperature, and rough estimates of the thermal conductivity", "method": {"name": "Christoffel's equation for sound, starting from the crystal as relaxed in PBE+D3", "program": "dft", "run_in": "PBE+D3", "by_quantity": ["Debye temperature, longitudinal speed of sound, transverse speed of sound: PBE+D3, from the elastic constants"], "in_general": "The elastic constants, from strained cells in the ground state's own method, give the speeds and the Debye temperature. Cahill's model gives the conductivity of a glass, and Slack's formula a rough one for the crystal, with no scattering calculated and the anharmonicity guessed from Poisson's ratio. In our test on 51 measured crystals, with r²SCAN's elastic constants, Slack's was typically off by a factor of 2.6, either way. The ground state's own program gives the stresses. Our own scripts fit the elastic constants to them, and apply the published formulas."}, "caution": "Some of these results are doubtful; see the notes after them.", "structure": {"cell": {"a": 6.361}, "sites": [["Pd", "8c", 0.25, 0.25, 0.25], ["Hf", "4a", 0, 0, 0], ["Al", "4b", 0.5, 0.5, 0.5]], "relaxed_in": "PBE+D3", "starting_structure": "a calculated one from the Materials Project"}, "values": {"longitudinal_sound_speed_of_a_polycrystal_in_km/s": 4.31, "shear_sound_speed_of_a_polycrystal_in_km/s": 1.47, "Debye_mean_of_the_sound_speeds_in_km/s": 1.67, "highest_sound_speed_in_any_direction_in_km/s": 4.38, "lowest_sound_speed_in_any_direction_in_km/s": 1.27, "acoustic_impedance_of_a_polycrystal_in_MRayl": 46.5, "Debye_temperature_from_the_elastic_constants_in_K": 196, "least_lattice_thermal_conductivity_at_300_K_by_Cahill's_model_in_W/(m_K)": 0.59, "lattice_thermal_conductivity_at_300_K_by_Slack's_formula_in_W/(m_K)": null}, "notes_on_the_results": {"notes": ["Sound, from the elastic constants by the DFT code's PBE+D3: in a polycrystal 4.31 km/s lengthwise and 1.47 in shear, from a bulk modulus of 169 GPa, a shear modulus of 23.3 GPa and a density of 10.80 g/cm³. Its acoustic impedance is 46.5 MRayl.", "The three waves' speeds in km/s are 4.22, 1.62 and 1.62 along a. Over all directions they range from 1.27 to 4.38.", "Debye temperature: 196 K, from a mean speed of 1.67 km/s, which is over the single crystal's directions and weights the slowest waves most.", "Cahill's model gives 0.59 W/(m K) at 300 K for the conductivity that its lattice would have as a glass, which is roughly the least that it could have.", "In PBE+D3 it is a metal, whose electrons carry and scatter heat, so Slack's estimate is left out.", "A strain moves atoms by up to 0.06 Å, so a constant may depend on the strain's size."]}, "run_times": {"this_calculation": ["PBE+D3 relaxation in a fixed cell for the elastic constants, 2 runs (4 atoms, 17×17×17 k-mesh): 18 s (4 steps) and 23 s (5 steps) on 16 vCPUs (AMD EPYC).", "PBE+D3 relaxation in a fixed cell for the elastic constants (4 atoms, 17×17×17 k-mesh, 1 step): 7 s on 4 vCPUs (Intel Xeon).", "PBE+D3 single point for the elastic constants (4 atoms, 17×17×17 k-mesh): 7 s on 4 vCPUs (Intel Xeon).", "Together these used 12 vCPU-minutes."]}}